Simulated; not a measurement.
{"formula": "RbNaPu2I8", "space_group": "P2/m", "property": "relaxed structure and formation energy", "method": {"name": "r²SCAN+U (U = 1 eV on Pu)", "program": "dft", "known_error": "On 18 oxides and halides of Np and Pu in our tests, each left out of the fit of its elements' energies, it missed measured formation enthalpies by 0.04 eV per atom on average, but, partly against estimated enthalpies, it put some halides 0.05 to 0.27 too low."}, "notes": ["A learned potential took the relaxation's first steps, and DFT finished it. No distortion of lower symmetry was looked for, except any that an order of spins or orbitals brings, so the crystal may be unstable against one.", "The values with spin–orbit coupling rest on a further run, with no atom moved and the spins started along c. All the others leave it out.", "The hull is built from a list of measured and predicted phases of these elements, in the same method. Most of those were relaxed by a learned potential and then loosely by DFT, which in a few left the potential's cell as it was.", "The energies of the metals with a U, and of O₂, F₂ and Cl₂, each have a shift that is fitted to measured formation enthalpies.", "The density takes Pu's mass number as 244.", "A label such as I1 counts that element's sites, in the structure's order.", "The formation energy is relative to bcc Rb, bcc Na, Pu's fitted energy and solid I₂.", "Our list of phases has no other structure of this formula, so none was compared.", "The moments on plutonium are the spins alone, without the orbital moment, which opposes the spin and is usually as large or larger. The real moments on plutonium, and their order, may be quite different, or they may vanish. With five 5f electrons plutonium's real moment is about 1 μB at most, and with six it is zero, so a larger spin here doesn't mean a larger real moment.", "Plutonium has no stable isotope, so this crystal is radioactive.", "The formation energy isn't corrected for spin–orbit coupling.", "In our tests on NpO₂ and PuO₂, the gap in r²SCAN+U was 0.9 to 1.4 eV too narrow (against the measured gaps in McCleskey et al., J. Appl. Phys. 113, 013515, 2013).", "r²SCAN+U can choose the wrong magnetic order, or give one to a crystal that really has none."], "caution": "Some of these results are doubtful; see the notes after them.", "values": {"formation_energy_eV_per_atom": -1.487, "energy_above_hull_meV_per_atom": 51, "band_gap_eV": 1.37, "gap_is_direct": true, "least_direct_gap_eV": 1.37, "density_g_per_cm3": 4.73, "volume_Å3_per_atom": 47.16, "magnetic_order": "ferromagnetic", "kind_of_order_is_decided_in_this_method": false, "net_moment_μB_per_formula_unit": 10.0, "band_gap_with_spin_orbit_eV": 1.37, "dimensions_of_bonding": 3, "is_polar": false, "nearest_neighbours_Å": {"Pu–I": 3.05, "Na–I": 3.19, "Rb–I": 3.51}, "neighbours": {"Rb": "6 I (4 at 3.51 and 2 at 3.69 Å) [RbI₆ octahedron, angles 83 to 97°]", "Na": "6 I (4 at 3.19 and 2 at 3.55 Å) [NaI₆ octahedron, uneven bonds, angles 86 to 94°]", "Pu": "6 I (2 at 3.05, 2 at 3.17 and 2 at 3.18 Å) [PuI₆ octahedron, angles 79 to 98°]", "I1": "2 Pu at 3.18 Å (101° apart) and 1 Rb at 3.69 Å", "I2": "2 Pu at 3.17 Å (95° apart) and 1 Na at 3.55 Å", "I3": "1 Pu at 3.05 Å, 1 Na at 3.19 Å and 1 Rb at 3.51 Å"}, "lowest_mixture_of_other_formulas": [{"formula": "PuI3", "space_group": "R-3", "share_of_atoms": 0.5, "formation_energy_eV_per_atom": -1.49, "structure_is_from": "Alexandria"}, {"formula": "Rb2PuI5", "space_group": "Pnma", "share_of_atoms": 0.333, "formation_energy_eV_per_atom": -1.639, "structure_is_by_analogy": true}, {"formula": "NaI", "space_group": "Fm-3m", "share_of_atoms": 0.167, "formation_energy_eV_per_atom": -1.484, "structure_is_from": "the Materials Project"}], "energy_above_that_mixture_meV_per_atom": 51}, "structure": {"cell": {"a": 7.479, "b": 9.587, "c": 7.908, "beta": 93.47}, "sites": [["Rb", "1a", 0, 0, 0], ["Na", "1b", 0, 0.5, 0], ["Pu", "2l", 0.5, 0.2565, 0.5], ["I", "2m", 0.2748, 0, 0.6278], ["I", "2n", 0.2654, 0.5, 0.6423], ["I", "4o", 0.2669, 0.2732, 0.1698]], "relaxed_in": "r²SCAN+U (U = 1 eV on Pu)", "before_relaxation": {"source": "a calculated one from the Alexandria database", "space_group": "P2/m", "cell": {"a": 7.652, "b": 9.498, "c": 8.002, "beta": 94.78}, "sites": [["Rb", "1a", 0, 0, 0], ["Na", "1b", 0, 0.5, 0], ["Pu", "2l", 0.5, 0.2552, 0.5], ["I", "2m", 0.2771, 0, 0.6207], ["I", "2n", 0.2714, 0.5, 0.6315], ["I", "4o", 0.2724, 0.2735, 0.1681]]}}, "notes_on_the_results": {"notes": ["Another state ties with parallel spins, which are shown by convention.", "The lowest orders that were compared lie within 1 meV per magnetic atom of each other, so in this method the crystal would order only below about 10 K, if at all, unless other pairs of spins couple more strongly.", "Through its 6 I, Na shares corners with 8 Pu. Through its 6 I, Pu shares edges with 2 Pu, and corners with 4 Na. That count leaves out Rb.", "The magnetic order is undecided, since the lowest states are too close to rank with confidence.", "The gap depends on the order: in r²SCAN+U and on the same k-points, another state, with opposed spins and no net moment, has a gap that is 0.21 eV wider.", "Occupations of the f shells' natural orbitals, out of 1 for each spin, with U = 1 eV on Pu: Pu, majority 1.00 × 4, 0.99, 0.10, 0.07 and minority 0.04 × 2, 0.02, 0.01 × 3, 0.00. These 5f orbitals are found without spin–orbit coupling, which would mix them, so the real states are combinations of them.", "The electrons with a U may settle in several states, and this is the lowest that a search found in this cell.", "The band gap is direct, at Γ. Both edges of the gap belong to the majority spin."]}, "run_times": {"relaxation_and_ground_state": ["The learned potential PET-OMat, first guess at the structure, which DFT may not use (12 atoms): 13 s on 4 vCPUs (AMD EPYC).", "r²SCAN+U single point, 24 runs (spin-polarised): from 65 s (12 atoms, 12 k-points, light settings) to 3.1 min (24 atoms, 8 k-points, light settings) on 4 vCPUs (Intel Xeon), summing to 49 min.", "r²SCAN+U search for the lowest filling of the orbitals, 2 runs (12 atoms, 4 k-points, spin-polarised, light settings): 45 to 75 s each on 4 vCPUs (Intel Xeon).", "r²SCAN+U relaxation, 6 runs (spin-polarised): from 3.7 min (12 atoms, 16 k-points, 12 steps) to 10 min (24 atoms, 54 k-points, 2 steps) on 16 vCPUs (Intel Xeon), summing to 35 min.", "r²SCAN+U single point with band energies, 3 runs (12 atoms, spin-polarised): from 52 s (12 k-points, bands at 16 k-points) to 2.8 min (108 k-points, bands at 57 k-points) on 16 vCPUs (Intel Xeon), summing to 5.7 min.", "r²SCAN+U+SOC single point with band energies (12 atoms, 12 k-points, bands at 16 k-points): 5.0 min on 16 vCPUs (Intel Xeon).", "Together these used 16 vCPU-hours."]}}